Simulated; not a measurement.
{"formula": "Sc2CF2", "space_group": "P-3m1", "property": "point defect", "of": {"defect": "N on C's site"}, "method": {"name": "r²SCAN+rVV10 supercell at one k-point, searched from several starting structures in PBEsol, corrected for its size, and set against HSE06's band edges", "program": "VASP 6.6.1, with our DFT code for the band edges and the permittivity, and pydefect 0.10.1 for the correction"}, "notes": ["Charges from +1 to −1 were calculated, in a supercell of 90 atoms whose images lie 9.9 Å apart. There, at one mean-value k-point, away from Γ, VASP relaxed eleven defect structures with PBEsol, and then, with r²SCAN+rVV10, the best at each charge that the defect held. A relaxation stops, often at its first step in the second functional, once it is predicted to gain under 4 meV more in the first or 8 meV in the second, and that gain is counted. One that runs out of steps may have up to 50 meV left. The size correction (after Kumagai and Oba) uses a static permittivity of 10 to 31 by axis.", "Only the nearest neighbours are listed, so longer bonds may be left out.", "The remaining notes are on the crystal's structure and ground state.", "The gap in r²SCAN+rVV10 is typically 20 to 30% too narrow, by our tests."], "caution": "Some of these results are doubtful; see the notes after them.", "values": {"host_band_gap_eV": 1.85, "stable_charges": [1, 0], "further_charges_may_be_stable": true, "transition_levels": [{"charges": "+1/0", "above_valence_band_eV": null, "below_conduction_band_eV": null}], "formation_energy_with_fermi_level_at_valence_band_top_eV": {"+1": -1.76, "0": null}, "formation_energy_with_fermi_level_in_mid_gap_eV": -0.84, "growth_for_these_energies": {"favours_the_defect": "most", "chemical_potentials_from_elements_at_0_K_eV": {"N": -4.55, "C": -2.25}, "in_equilibrium_with": ["elemental Sc", "solid ScF₃ from the Materials Project", "solid Sc₆N₅ from Alexandria"]}}, "structure": {"cell": {"a": 3.302, "c": 6.435}, "sites": [["Sc", "2d", "1/3", "2/3", 0.1954], ["C", "1a", 0, 0, 0], ["F", "2d", "1/3", "2/3", 0.6367]], "relaxed_in": "r²SCAN+rVV10", "starting_structure": "a calculated one from the Open Quantum Materials Database"}, "ground_state": {"method": "r²SCAN+rVV10", "program": "our DFT code", "energy_above_hull_meV_per_atom": 0, "magnetic_order": "none"}, "notes_on_the_results": {"notes": ["Aligned by the mean electrostatic potential, HSE06's valence-band top lies 0.21 eV below r²SCAN+rVV10's, and its conduction-band bottom 0.39 eV above r²SCAN+rVV10's, whose gap is 1.25 eV with the supercell's settings. Unless it is said below, a deep level stays put while those edges move, so its depth changes by that edge's shift.", "The level (+1/0) isn't settled: at a charge of 0, not every starting structure settled in the search for a distortion that traps its electron. It isn't known whether the defect can turn negative.", "At a charge of +1, it has 6 Sc at 2.29 Å, where C had 6 Sc at 2.28 Å.", "At a charge of −1 the extra electrons spread widely from each of the search's usual starting structures that settled in PBEsol, whose conduction band lies too low. So four distorted starting structures were relaxed again at a k-point where that band lies 0.24 eV higher. None gave a settled structure with those electrons localised in the gap. A DX centre isn't ruled out.", "These further numbers aren't settled. By r²SCAN+rVV10's own states, at +1, 0 and −1, (+1/0) lies 0.07 eV inside the conduction band. A carrier in a wide orbital is counted from its band edge there, and moves with it from r²SCAN to HSE06. The energy of so spread an electron depends on the cell. At its one k-point, the perfect crystal's lowest empty level lies 0.26 eV above the conduction-band bottom.", "These numbers aren't settled, and are only for information. With the Fermi level at the valence-band top, the formation energy came out at 0.07 eV or less at a charge of 0. A bound isn't a run's energy, but that of the next charge with a weakly bound carrier added.", "F₂ and N₂ are taken as no richer than at 1000 K and 1 bar, and all else is at 0 K. With the Fermi level less than 1.76 eV above the valence-band top its energy is below zero, so it would form until it had pushed the Fermi level back."], "on_the_method": {"known_error": "Twenty donors' levels were 0.15 eV from measured ones on average, but the seven deeper than 0.1 eV were 0.4 off and the worst 1.4; formation energies were 0.5 eV off for Schottky and Frenkel pairs, nearly all in halides, and a like calculation of neutral oxygen vacancies was 0.8 eV off."}}, "run_times": {"this_property": ["Our DFT code, r²SCAN single point, 2 runs (5 atoms): 3 s (726 k-points) and 4 s (196 k-points) on 4 vCPUs (AMD EPYC).", "Our DFT code, r²SCAN single point with band energies, 2 runs (5 atoms, 196 k-points): 3 s (bands at 132 k-points) and 4 s (bands at 22 k-points) on 4 vCPUs (AMD EPYC).", "Our DFT code, HSE06 single point with band energies (5 atoms, 288 k-points, bands at 1 k-point): 20 s on 16 vCPUs (Intel Xeon).", "Our DFT code, r²SCAN single point with band energies (5 atoms, 375 k-points, bands at 4 k-points): 6 s on 4 vCPUs (Intel Xeon).", "Our DFT code, r²SCAN DFPT Γ-point phonons, permittivity and Born charges with their ground state (5 atoms, 288 k-points, further k-points of its own for the field's response): 47 s on 4 vCPUs (Intel Xeon).", "pydefect, finite-size charge corrections, 11 runs: 2 to 4 s each on 4 vCPUs (Intel Xeon), summing to 27 s.", "Its runs, timed or not, include those on the perfect crystal, and any on an element, but not those behind its hull of competing phases."]}}